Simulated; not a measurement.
{"formula": "Tl2V5O13", "space_group": "I4mm", "property": "band gap", "method": {"name": "HSE06, without phonons or spin–orbit coupling, but for the values that name the coupling", "program": "dft", "known_error": "In our tests on seven magnetic oxides of Ti or V, HSE06's gap was 0.9 to 2.2 eV wider than the measured one."}, "notes": ["Whether the gap is direct is judged in the zone of the magnetic cell, which is twice as large as the crystal's primitive cell and folds its bands.", "Excitations within a partly filled d shell can absorb light far below this gap.", "That is with the moments along c, and is only an estimate, since a magnet's band edges may be other states in the two methods.", "The remaining notes are on the crystal's structure and ground state.", "r²SCAN+U can choose the wrong magnetic order, or give one to a crystal that really has none.", "A U can give moments to a compound with one d electron that really has none, as it does the metal SrVO₃, and VO₂, whose ions really pair."], "structure": {"cell": {"a": 7.782, "c": 10.732}, "sites": [["Tl", "4b", 0, 0.5, 0], ["V", "2a", 0, 0, 0.0905], ["V", "8c", 0.2222, 0.2222, 0.7508], ["O", "2a", 0, 0, 0.9411], ["O", "8c", 0.1685, 0.1685, 0.1397], ["O", "8c", 0.2158, 0.2158, 0.3863], ["O", "8d", 0.2719, 0, 0.7271]], "relaxed_in": "r²SCAN+U (U = 1 eV on V)", "starting_structure": "a calculated one from the Open Quantum Materials Database"}, "values": {"band_gap_eV": 2.56, "gap_type": "indirect, but nearly direct", "least_direct_gap_eV": 2.59, "band_gap_with_spin_orbit_eV": 2.56, "sizes_of_the_largest_moments_within_atomic_spheres_μB": {"V": 0.64}}, "ground_state": {"method": "r²SCAN+U", "program": "dft", "energy_above_hull_meV_per_atom": 9, "band_gap_eV": 1.43, "band_gap_with_spin_orbit_eV": 1.43, "magnetic_order": "antiferromagnetic"}, "notes_on_the_results": {"notes": ["Spin–orbit coupling doesn't change the gap in r²SCAN+U on this structure, and so is taken not to change HSE06's."]}, "run_times": {"this_property": ["HSE06 single point with band energies (40 atoms, 16 k-points, bands at 4 k-points, spin-polarised): 1.8 min on 32 vCPUs (Intel Xeon)."]}}